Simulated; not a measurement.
{"material": "A free film of monoclinic (P2₁/c) HfO2 with (-111) faces, 6 layers of cations thick, at its crystal's own lattice, bare, doped with 1 × (2 Dy for Hf and 1 O vacancy) in the cell", "series": ["A free film of monoclinic (P2₁/c) HfO2 with (-111) faces, 6 layers of cations thick, at its crystal's own lattice, bare, doped with 1 × (a dopant's neutral group) in the cell. What changes is the dopant.", "A free film of a compound in the phase monoclinic (P2₁/c) with (-111) faces, 6 layers of cations thick, at its crystal's own lattice, bare, doped with 1 × (2 Dy for the host's cation and 1 O vacancy) in the cell. What changes is the compound.", "A free film of HfO2, 6 layers of cations thick, with 4 in each, at its crystal's own lattice, doped with 1 × (2 Dy for Hf and 1 O vacancy) in the cell. What changes is the phase and its face."], "method": "Plane-wave PAW DFT in VASP 6.6.1, with static nuclei and a 600 eV cutoff, on a neutral periodic film of Hf22Dy2O47 with 14 Å of vacuum and a dipole correction. It was cut from the crystal's r²SCAN+rVV10 structure (indexed on a cell of 5.087, 5.183 and 5.249 Å at 90.0°, 99.3° and 90.0°), with a face of 6.693 × 7.262 Å at 63.7°. The 4f shell of Dy is held in the core. Energies are on a 1×2 k-mesh that is shifted off Γ. Levels are on a 2×2 one with Γ, which can miss a band's edge, and so are HSE06's energies, as differences from r²SCAN+rVV10's. One-shot HSE06 is HSE06's energy and levels on r²SCAN+rVV10's orbitals, without self-consistency. There is no vibrational energy, substrate or electrode. The cell has 24 cation sites, 4 in each layer, so the dopants aren't dilute. At each depth the learned potential PET-MAD, with an electrostatic term of ours, searched their sites and surroundings, from the undoped film's r²SCAN+rVV10 structure. The dopants stay in the named layers of cations, or for an anion beside them, and anything that only balances their charge may lie about a layer further. The middle is only 2 layers under a face's, so it isn't the bulk. It is both central layers, which dopants may share, so the sign of the vacuum's step there can depend on which the search took. r²SCAN+rVV10 relaxed the lowest few, with every atom free and steps from PET-MAD, and the other functionals' values are single points on the lowest that keeps the phase, or failing that the lowest. For the solution energy the undoped film takes up 2 cations of bixbyite Dy2O3 and gives off 2 cations of monoclinic HfO2. By our own mark, a doped film keeps its phase if the bonds of the half of its cations that lie furthest from the dopants are, as vectors, within 0.16 Å of the undoped film's on average.", "known_errors": ["r²SCAN+rVV10's segregation energies, against 4 estimated from annealed surfaces (Y in ZrO2 and Al2O3, Ca in MgO and Mg in Al2O3): 143% off on average (our mark is 50%), and 3 are too large in size; 4 of 4 have the right sign. This missed our marks. Their trends across dopants, and the solution energies, are unchecked.", "The crystals' ionisation energies in HSE06, one-shot or self-consistent, against 9 from photoemission on oxides and GaN: 7% off on average (our mark is 10%), and 3 are too large in size; the changes between them are 71% off (mark 50%), and 24 of 27 go the right way. This missed our marks.", "A search with twice the effort, from another seed, found a lower form, by over 0.05 eV a cell, in 3 of 35 of the dopants' depths that keep their phase. The largest gain was 1.05 eV a cell, or 70% of their mean solution energy.", "In PBEsol, Quantum ESPRESSO's energies for each area differ from VASP's by 1.1% on average, in 82 of our bare films.", "On average over the 348 of our bare HfO2 films that had both, one-shot HSE06 differs from self-consistent HSE06 by 0.3% in the energy for each area, +0.05 eV (+0.6%) in the ionisation energy and +0.13 eV (+2.5%) in the gap.", "Another code, our DFT code, with its own PAW files, puts the polar, antipolar and tetragonal crystals' r²SCAN+rVV10 energies over the monoclinic's within 2.1 meV per cation of VASP's, and within 3.5%.", "A dopant's own empty level may be further off. One-shot gaps are wider than self-consistent ones by 10% in TiO2, 32% in CeO2, and within 5% of them in our other compounds that had both.", "A doped film often has several nearly tied forms, and which is lowest can change the vacuum's step by 1 eV, or as much as its whole size."], "doubts": ["Some of these results are doubtful; see the notes after them."], "thickness_at_the_crystal's_density_nm": 1.88, "segregation_energy_eV_per_Dy": {"about": "The film's energy with the dopants there, over that with them in its middle.", "in the top layer": {"r²SCAN+rVV10": -1.205, "r²SCAN": -1.174, "PBEsol": -1.099, "LDA": -1.131, "one-shot HSE06": -1.136, "methods_agree_on_the_sign": "yes"}, "in the second layer": {"r²SCAN+rVV10": -0.538, "r²SCAN": -0.488, "PBEsol": -0.488, "LDA": -0.584, "one-shot HSE06": -0.478, "methods_agree_on_the_sign": "yes"}}, "about_the_edges": "Against the vacuum beside each face. The film's own edges are its last filled and first empty levels, wherever in the film they lie.", "the_undoped_film's_own_edges_eV": {"r²SCAN+rVV10": {"top": {"ionisation_energy": 6.85, "electron_affinity": 2.66}, "bottom": {"ionisation_energy": 6.85, "electron_affinity": 2.66}, "gap": 4.19}, "one-shot HSE06": {"top": {"ionisation_energy": 7.6, "electron_affinity": 2.2}, "bottom": {"ionisation_energy": 7.6, "electron_affinity": 2.19}, "gap": 5.4}}, "about_the_sites": "Coordinations are Hoppe's effective ones, with their weighted bond lengths, and charges are Bader's. A vacancy's place is the undoped film's O site that is left over when the others are paired with the doped film's anions. Those often move so that two or more sites share the vacancy, and another of them, a few Å away, could then as well have been given.", "with_the_dopants": {"in the top layer": {"search": "PET-MAD relaxed 802 starts, of which 0 left the phase, and r²SCAN+rVV10 relaxed 1. Of PET-MAD's starts, 6 came from the forms that like dopants or hosts take.", "r²SCAN+rVV10_change_in_the_bonds_far_from_them_A": 0.01, "that_change_in_each_layer_from_the_top_A": [0.45, 0.08, 0.02, 0.01, 0.01, 0.01], "solution_energy_eV_per_Dy": {"r²SCAN+rVV10": -0.407, "r²SCAN": -0.369, "PBEsol": -0.352, "LDA": -0.423, "one-shot HSE06": -0.367, "methods_agree_on_the_sign": "yes"}, "change_from_the_undoped_film_in_the_top's_vacuum_over_the_bottom's_eV": {"r²SCAN+rVV10": -1.09, "r²SCAN": -1.09, "PBEsol": -1.05, "LDA": -1.05}, "the_film's_own_edges_eV": {"r²SCAN+rVV10": {"top": {"ionisation_energy": 5.75, "electron_affinity": 1.76}, "bottom": {"ionisation_energy": 6.84, "electron_affinity": 2.85}, "gap": 3.99}, "one-shot HSE06": {"top": {"ionisation_energy": 6.51, "electron_affinity": 1.47}, "bottom": {"ionisation_energy": 7.6, "electron_affinity": 2.56}, "gap": 5.04}}, "r²SCAN+rVV10_sites": [{"what": "Dy", "depth_under_the_top_layer_A": -0.26, "coordination": 5.9, "bond_A": 2.285, "bader_charge_e": 2.12}, {"what": "Dy", "depth_under_the_top_layer_A": -0.4, "distances_to_those_before_A": [3.48], "coordination": 5.0, "bond_A": 2.215, "bader_charge_e": 2.1}, {"what": "O vacancy", "depth_under_the_top_layer_A": -1.2, "distances_to_those_before_A": [3.77, 2.12]}]}, "in the second layer": {"search": "PET-MAD relaxed 808 starts, of which 0 left the phase, and r²SCAN+rVV10 relaxed 5. Of PET-MAD's starts, 12 came from the forms that like dopants or hosts take. The others ended +0.00, +0.45, +0.57 and +0.62 eV from this one.", "r²SCAN+rVV10_change_in_the_bonds_far_from_them_A": 0.07, "that_change_in_each_layer_from_the_top_A": [0.8, 0.48, 0.23, 0.12, 0.06, 0.04], "solution_energy_eV_per_Dy": {"r²SCAN+rVV10": 0.26, "r²SCAN": 0.317, "PBEsol": 0.259, "LDA": 0.124, "one-shot HSE06": 0.292, "methods_agree_on_the_sign": "yes"}, "change_from_the_undoped_film_in_the_top's_vacuum_over_the_bottom's_eV": {"r²SCAN+rVV10": -0.39, "r²SCAN": -0.4, "PBEsol": -0.38, "LDA": -0.38}, "the_film's_own_edges_eV": {"r²SCAN+rVV10": {"top": {"ionisation_energy": 6.44, "electron_affinity": 2.14}, "bottom": {"ionisation_energy": 6.84, "electron_affinity": 2.53}, "gap": 4.3}, "one-shot HSE06": {"top": {"ionisation_energy": 7.2, "electron_affinity": 1.74}, "bottom": {"ionisation_energy": 7.59, "electron_affinity": 2.14}, "gap": 5.45}}, "r²SCAN+rVV10_sites": [{"what": "Dy", "depth_under_the_top_layer_A": 2.89, "coordination": 7.0, "bond_A": 2.294, "bader_charge_e": 2.11}, {"what": "Dy", "depth_under_the_top_layer_A": 2.92, "distances_to_those_before_A": [3.61], "coordination": 6.9, "bond_A": 2.274, "bader_charge_e": 2.11}, {"what": "O vacancy", "depth_under_the_top_layer_A": -0.47, "distances_to_those_before_A": [4.94, 4.53]}]}, "in the middle": {"search": "PET-MAD relaxed 805 starts, of which 11 left the phase, and r²SCAN+rVV10 relaxed 3. Of PET-MAD's starts, 9 came from the forms that like dopants or hosts take. The others ended +0.02 and +0.22 eV from this one.", "r²SCAN+rVV10_change_in_the_bonds_far_from_them_A": 0.06, "that_change_in_each_layer_from_the_top_A": [0.01, 0.01, 0.06, 0.48, 0.24, 0.16], "solution_energy_eV_per_Dy": {"r²SCAN+rVV10": 0.798, "r²SCAN": 0.805, "PBEsol": 0.747, "LDA": 0.708, "one-shot HSE06": 0.77, "methods_agree_on_the_sign": "yes"}, "change_from_the_undoped_film_in_the_top's_vacuum_over_the_bottom's_eV": {"r²SCAN+rVV10": 0.51, "r²SCAN": 0.51, "PBEsol": 0.46, "LDA": 0.46}, "the_film's_own_edges_eV": {"r²SCAN+rVV10": {"top": {"ionisation_energy": 6.86, "electron_affinity": 3.38}, "bottom": {"ionisation_energy": 6.34, "electron_affinity": 2.86}, "gap": 3.48}, "one-shot HSE06": {"top": {"ionisation_energy": 7.61, "electron_affinity": 2.97}, "bottom": {"ionisation_energy": 7.09, "electron_affinity": 2.46}, "gap": 4.64}}, "r²SCAN+rVV10_sites": [{"what": "Dy", "depth_under_the_top_layer_A": 9.36, "coordination": 6.0, "bond_A": 2.232, "bader_charge_e": 2.1}, {"what": "Dy", "depth_under_the_top_layer_A": 9.19, "distances_to_those_before_A": [3.54], "coordination": 6.8, "bond_A": 2.287, "bader_charge_e": 2.11}, {"what": "O vacancy", "depth_under_the_top_layer_A": 9.68, "distances_to_those_before_A": [1.95, 3.64]}]}}, "r²SCAN+rVV10_structure_with_the_dopants_in_the_top_layer": {"cell_A": [[6.693, 0.0, 0.0], [3.221, 6.509, 0.0], [0.0, 0.0, 31.9]], "fractional_positions": {"O": "0.3504 0.4863 0.7804; 0.8336 0.9621 0.7792; 0.1075 0.1545 0.7711; 0.8189 0.5495 0.7620; 0.4882 0.1587 0.7284; 0.0508 0.6892 0.7195; 0.4408 0.7924 0.7154; 0.7960 0.2280 0.6927; 0.1475 0.3468 0.6805; 0.7153 0.8709 0.6706; 0.3940 0.5160 0.6578; 0.1204 0.8925 0.6470; 0.7995 0.5396 0.6316; 0.3568 0.0662 0.6261; 0.7189 0.1844 0.6138; 0.1007 0.5886 0.5915; 0.4561 0.7136 0.5812; 0.0153 0.2383 0.5744; 0.6984 0.8853 0.5612; 0.4216 0.2606 0.5469; 0.1039 0.9075 0.5334; 0.6628 0.4325 0.5265; 0.0182 0.5576 0.5147; 0.4050 0.9559 0.4945; 0.7610 0.0806 0.4825; 0.3203 0.6057 0.4756; 0.0022 0.2529 0.4623; 0.7252 0.6273 0.4480; 0.4081 0.2748 0.4351; 0.9667 0.7997 0.4282; 0.3235 0.9248 0.4166; 0.7056 0.3265 0.3955; 0.0673 0.4464 0.3841; 0.6229 0.9750 0.3774; 0.3086 0.6189 0.3643; 0.0297 0.9973 0.3502; 0.7160 0.6437 0.3365; 0.2705 0.1696 0.3292; 0.6291 0.2813 0.3173; 0.0187 0.6923 0.2978; 0.3710 0.8221 0.2870; 0.9251 0.3479 0.2804; 0.6014 0.9917 0.2563; 0.3340 0.3545 0.2481; 0.0342 0.0204 0.2369; 0.5676 0.5341 0.2334; 0.9468 0.6643 0.2196", "Dy": "0.1959 0.8226 0.7643; 0.7174 0.2894 0.7600", "Hf": "0.1669 0.3770 0.7471; 0.7170 0.8332 0.7361; 0.5166 0.2074 0.6637; 0.0421 0.6511 0.6532; 0.4719 0.7574 0.6508; 0.9932 0.2046 0.6423; 0.8171 0.5736 0.5645; 0.3431 0.0216 0.5570; 0.7766 0.1239 0.5512; 0.3024 0.5725 0.5425; 0.1231 0.9414 0.4661; 0.6478 0.3881 0.4581; 0.0798 0.4922 0.4527; 0.6045 0.9388 0.4446; 0.4262 0.3087 0.3683; 0.9513 0.7579 0.3598; 0.3886 0.8548 0.3536; 0.9067 0.3112 0.3462; 0.2489 0.1264 0.2650; 0.7390 0.6761 0.2644; 0.6880 0.2354 0.2559; 0.2020 0.6788 0.2475"}}, "notes_on_the_results": {"doubts": ["With the dopants in the second layer, the O vacancy has ended at or partly at the top face, so the values there include its own segregation."]}, "run_times": ["a crystal's r²SCAN+rVV10 relaxation in VASP, with steps from PET-MAD (12 atoms): 473 s on 16 vCPUs (AMD EPYC).", "a search of the faces with the learned potential PET-MAD, 2 runs (72 atoms): 205 to 261 s each on 16 vCPUs (AMD EPYC).", "a film's r²SCAN+rVV10 relaxation in VASP, with steps from PET-MAD, 10 runs (71 to 72 atoms): 651 to 1,183 s each on 16 vCPUs (AMD EPYC, Intel Xeon).", "a search of the dopants' sites with the learned potential PET-MAD, 12 runs (71 atoms): 230 to 472 s each on 32 vCPUs (AMD EPYC, Intel Xeon).", "a search of the dopants' sites with the learned potential PET-MAD, 6 runs (71 atoms): 34 to 127 s each on 8 vCPUs (AMD EPYC, Intel Xeon).", "a film's single points in VASP, in r²SCAN+rVV10, r²SCAN, PBEsol and the LDA, with Bader's charges by critic2, 4 runs (71 to 72 atoms): 991 to 1,409 s each on 16 vCPUs (AMD EPYC, Intel Xeon).", "a film's one-shot HSE06 single point in VASP, after one in r²SCAN+rVV10, 4 runs (71 to 72 atoms): 945 to 1,314 s each on 32 vCPUs (AMD EPYC, Intel Xeon).", "a crystal's single points in VASP, in r²SCAN+rVV10, r²SCAN, PBEsol and the LDA, with Bader's charges by critic2 (12 atoms): 213 s on 8 vCPUs (AMD EPYC).", "a crystal's one-shot HSE06 single point in VASP, after one in r²SCAN+rVV10, 2 runs (12 atoms): 135 to 283 s each on 8 vCPUs (AMD EPYC).", "a crystal's r²SCAN+rVV10 relaxation in VASP, with steps from PET-MAD (40 atoms): 1,267 s on 32 vCPUs (AMD EPYC).", "a crystal's single points in VASP, in r²SCAN+rVV10, r²SCAN, PBEsol and the LDA, with Bader's charges by critic2 (40 atoms): 959 s on 32 vCPUs (AMD EPYC).", "a crystal's one-shot HSE06 single point in VASP, after one in r²SCAN+rVV10 (40 atoms): 562 s on 16 vCPUs (AMD EPYC).", "a crystal's single points in VASP, in r²SCAN+rVV10, r²SCAN, PBEsol and the LDA, with Bader's charges by critic2 (12 atoms): 176 s on 16 vCPUs (AMD EPYC)."]}